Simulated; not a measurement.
{"formula": "TiMo3As4", "space_group": "Pm", "property": "relaxed structure and formation energy", "method": {"name": "r²SCAN", "program": "dft", "known_error": "On compounds other than oxides and halides in our tests, it missed measured formation enthalpies by 0.06 eV per atom and volumes by 1.6% on average. Its competing phases and elements may have used any of our builds. Put on one zero, their energies agreed within 0.13 meV per atom in nine of ten, but about one magnetic run in fifty ended in another state."}, "notes": ["A learned potential took the relaxation's first steps, and DFT finished it. No distortion of lower symmetry was looked for, except any that an order of spins or orbitals brings, so the crystal may be unstable against one.", "The hull is built from a list of measured and predicted phases of these elements, in the same method. Most of those were relaxed by a learned potential and then loosely by DFT, which in a few left the potential's cell as it was.", "In our tests the cohesive energies of 22 transition metals missed by 0.4 eV per atom on average, and a compound carries its elements' errors in proportion.", "The states at the Fermi level are averaged over about 0.1 eV.", "A label such as Mo1 counts that element's sites, in the structure's order.", "The formation energy is relative to ω-Ti (lower in r²SCAN than its usual form), bcc Mo and black As (not its usual form).", "Our list of phases has no other structure of this formula, so none was compared."], "structure": {"cell": {"a": 6.033, "b": 3.415, "c": 6.399, "beta": 90.41}, "sites": [["Ti", "1a", 0, 0, 0], ["Mo", "1a", 0.4919, 0, 0.1296], ["Mo", "1b", 0.4795, 0.5, 0.4985], ["Mo", "1b", 0.976, 0.5, 0.6321], ["As", "1a", 0.1842, 0, 0.3925], ["As", "1a", 0.6826, 0, 0.745], ["As", "1b", 0.3007, 0.5, 0.8798], ["As", "1b", 0.7909, 0.5, 0.2393]], "relaxed_in": "r²SCAN", "before_relaxation": {"source": "a calculated one, made by putting other elements into a structure from the Materials Project or the Crystallography Open Database and relaxing it with the learned potential PET-OMat", "space_group": "Pm", "cell": {"a": 6.07, "b": 3.405, "c": 6.434, "beta": 90.05}, "sites": [["Ti", "1a", 0, 0, 0], ["Mo", "1a", 0.4947, 0, 0.1322], ["Mo", "1b", 0.4798, 0.5, 0.5027], ["Mo", "1b", 0.9796, 0.5, 0.6336], ["As", "1a", 0.1824, 0, 0.3933], ["As", "1a", 0.6817, 0, 0.7479], ["As", "1b", 0.3022, 0.5, 0.883], ["As", "1b", 0.7934, 0.5, 0.2432]]}}, "values": {"formation_energy_eV_per_atom": -0.471, "energy_above_hull_meV_per_atom": 26, "cohesive_energy_eV_per_atom": 4.6, "band_gap_eV": 0.0, "states_at_fermi_level_per_eV_per_atom": 0.61, "unenhanced_sommerfeld_coefficient_mJ_per_K2_per_mol_of_atoms": 1.44, "density_g_per_cm3": 8.0, "volume_Å3_per_atom": 16.48, "magnetic_order": "none", "dimensions_of_bonding": 3, "is_polar": true, "nearest_neighbours_Å": {"Mo–As": 2.51, "Ti–As": 2.51}, "neighbours": {"Ti": "6 As at 2.51 to 2.74 Å, 4 Mo (2 at 2.91, 1 at 3.08 and 1 at 3.18 Å) and 2 Ti at 3.42 Å [TiAs₆ octahedron, angles 70 to 110°]", "Mo1 and Mo3": "6 As at 2.51 to 2.74 Å, 2 Mo at 2.91 to 3.16 Å and 2 Ti at 2.91 to 3.18 Å [MoAs₆ octahedron, angles 68 to 111°]", "Mo2": "6 As at 2.51 to 2.67 Å and 4 Mo (2 at 2.91, 1 at 3.11 and 1 at 3.16 Å) [MoAs₆ octahedron, angles 69 to 110°]", "As1": "5 Mo (1 at 2.51, 2 at 2.56 and 2 at 2.62 Å) and 1 Ti at 2.74 Å", "As2": "1 Ti at 2.51 Å, 5 Mo (2 at 2.57, 2 at 2.62 and 1 at 2.72 Å) and 2 As at 3.00 Å", "As3": "4 Mo (1 at 2.51, 2 at 2.60 and 1 at 2.67 Å), 2 Ti at 2.61 Å and 2 As at 3.00 Å", "As4": "4 Mo (1 at 2.51, 2 at 2.58 and 1 at 2.74 Å) and 2 Ti at 2.62 Å"}, "lowest_mixture_of_other_formulas": [{"formula": "Mo5As4", "space_group": "I4/m", "share_of_atoms": 0.482, "formation_energy_eV_per_atom": -0.315, "structure_is_from": "the Materials Project"}, {"formula": "Mo2As3", "space_group": "C2/m", "share_of_atoms": 0.268, "formation_energy_eV_per_atom": -0.299, "structure_is_from": "the Materials Project"}, {"formula": "TiAs", "space_group": "P6_3/mmc", "share_of_atoms": 0.25, "formation_energy_eV_per_atom": -1.06, "structure_is_from": "the Materials Project"}], "energy_above_that_mixture_meV_per_atom": 26}, "notes_on_the_results": {"notes": ["Through its 6 As, Ti shares faces with 2 Mo, edges with 2 Ti and 4 Mo, and corners with 12 Mo. Through its 6 As, Mo1 shares faces with 2 Ti, edges with 6 Mo, and corners with 4 Ti and 8 Mo (Mo–As–Mo 122 to 139°). Through its 6 As, Mo2 shares faces with 2 Mo, edges with 6 Mo, and corners with 8 Ti and 4 Mo (Mo–As–Mo 126 to 128°). Through its 6 As, Mo3 shares faces with 2 Mo, edges with 4 Ti and 2 Mo, and corners with 12 Mo (Mo–As–Mo 122 to 139°).", "No lower state came from starting with parallel or opposed spins."]}, "run_times": {"relaxation_and_ground_state": ["The learned potential PET-MAD, first guess at the structure, which DFT may not use (8 atoms): 13 s on 4 vCPUs (Intel Xeon).", "r²SCAN single point, 8 runs (8 atoms): from 16 s (256 k-points, light settings) to 37 s (240 k-points, spin-polarised, light settings) on 4 vCPUs (AMD EPYC), summing to 3.5 min.", "r²SCAN single point, 5 runs: from 13 s (8 atoms, 660 k-points) to 22 s (16 atoms, 120 k-points, spin-polarised, light settings) on 16 vCPUs (AMD EPYC), summing to 80 s.", "r²SCAN relaxation (8 atoms, 288 k-points, 6 steps): 20 s on 16 vCPUs (AMD EPYC).", "r²SCAN single point with band energies (8 atoms, 336 k-points, bands at 456 k-points): 16 s on 16 vCPUs (AMD EPYC).", "Together these used 46 vCPU-minutes."]}}